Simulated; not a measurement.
{"formula": "K8O4Br", "space_group": "C2/m", "property": "relaxed structure and formation energy", "method": {"name": "r²SCAN+rVV10", "program": "dft", "known_error": "On compounds with a large volume per atom in our tests, it missed measured formation enthalpies by 0.06 eV per atom and volumes by 1.7% on average. Its competing phases and elements may have used any of our builds. Put on one zero, their energies agreed within 0.13 meV per atom in nine of ten, but about one magnetic run in fifty ended in another state."}, "notes": ["A learned potential took the relaxation's first steps, and DFT finished it. No distortion of lower symmetry was looked for, except any that an order of spins or orbitals brings, so the crystal may be unstable against one.", "The hull is built from a list of measured and predicted phases of these elements, in the same method. Most of those were relaxed by a learned potential and then loosely by DFT, which in a few left the potential's cell as it was.", "The states at the Fermi level are averaged over about 0.1 eV.", "A label such as K1 counts that element's sites, in the structure's order.", "The formation energy is relative to bcc K, O₂ molecules and solid Br₂.", "Our list of phases has no other structure of this formula, so none was compared.", "Without a U, r²SCAN+rVV10 can turn an insulating oxide or halide with moments into a metal.", "r²SCAN+rVV10 can give a metal moments that are too large, or that the real one lacks, and can choose the wrong order."], "caution": "Some of these results are doubtful; see the notes after them.", "structure": {"cell": {"a": 13.73, "b": 7.935, "c": 10.036, "beta": 130.73}, "sites": [["K", "4i", 0.0224, 0, 0.8551], ["K", "4i", 0.4982, 0, 0.8244], ["K", "8j", 0.2496, 0.2321, 0.8305], ["O", "4g", 0, 0.2558, 0], ["O", "4i", 0.2698, 0, 0.0405], ["Br", "2c", 0, 0, 0.5]], "relaxed_in": "r²SCAN+rVV10", "before_relaxation": {"source": "a calculated one from the Alexandria database", "space_group": "C2/m", "cell": {"a": 13.987, "b": 8.101, "c": 10.401, "beta": 131.18}, "sites": [["K", "4i", 0.0189, 0, 0.8533], ["K", "4i", 0.4974, 0, 0.8302], ["K", "8j", 0.2488, 0.235, 0.8339], ["O", "4g", 0, 0.2538, 0], ["O", "4i", 0.2692, 0, 0.0374], ["Br", "2c", 0, 0, 0.5]]}}, "values": {"formation_energy_eV_per_atom": -1.226, "energy_above_hull_meV_per_atom": 110, "cohesive_energy_eV_per_atom": 2.78, "band_gap_eV": 0.0, "states_at_fermi_level_per_eV_per_atom": 0.87, "unenhanced_sommerfeld_coefficient_mJ_per_K2_per_mol_of_atoms": 2.04, "density_g_per_cm3": 1.83, "volume_Å3_per_atom": 31.87, "magnetic_order": "ferromagnetic", "kind_of_order_is_decided_in_this_method": false, "net_moment_μB_per_formula_unit": 1.0, "dimensions_of_bonding": 3, "is_polar": false, "nearest_neighbours_Å": {"K–O": 2.52, "K–Br": 3.36}, "neighbours": {"K1": "3 O (1 at 2.60 and 2 at 2.63 Å), 3 K (1 at 3.34 and 2 at 3.37 Å) and 1 Br at 3.37 Å [KO₃Br, with angles of 86, 100, 101 and 128°]", "K2": "3 O (1 at 2.52 and 2 at 2.61 Å) [KO₃, with angles of 96 and 101°]", "K3": "3 O (1 at 2.59, 1 at 2.66 and 1 at 2.67 Å), 1 Br at 3.36 Å and 3 K (1 at 3.37, 1 at 3.41 and 1 at 3.42 Å) [KO₃Br, with angles of 85 to 135°]", "O1": "6 K (2 at 2.61, 2 at 2.63 and 2 at 2.66 Å)", "O2": "6 K at 2.52 to 2.67 Å", "Br": "6 K (4 at 3.36 and 2 at 3.37 Å)"}, "lowest_mixture_of_other_formulas": [{"formula": "K2O", "space_group": "Fm-3m", "share_of_atoms": 0.635, "formation_energy_eV_per_atom": -1.214, "structure_is_from": "the Materials Project"}, {"formula": "K6OBr4", "space_group": "R-3c", "share_of_atoms": 0.211, "formation_energy_eV_per_atom": -1.779, "structure_is_by_analogy": true}, {"formula": "K2O2", "space_group": "Cmce", "share_of_atoms": 0.154, "formation_energy_eV_per_atom": -1.229, "structure_is_from": "the Materials Project"}], "energy_above_that_mixture_meV_per_atom": 110}, "notes_on_the_results": {"notes": ["The relaxed crystal is itself among the listed phases, one from Alexandria.", "The magnetic order is undecided, since the lowest states are too close to rank with confidence.", "Any gap is under 0.05 eV. Its Fermi level lies less than 0.1 eV below a gap of about 0.9 eV, with 1 hole between them for every 13 atoms."]}, "run_times": {"relaxation_and_ground_state": ["The learned potential PET-MAD, first guess at the structure, which DFT may not use (13 atoms): 14 s on 4 vCPUs (AMD EPYC).", "r²SCAN+rVV10 single point (13 atoms, 24 k-points, spin-polarised): 49 s on 4 vCPUs (Intel Xeon).", "r²SCAN+rVV10 single point, 29 runs: from 8 s (13 atoms, 108 k-points, light settings) to 1.7 min (26 atoms, 120 k-points, spin-polarised) on 16 vCPUs, summing to 19 min.", "r²SCAN+rVV10 relaxation, 2 runs (13 atoms, 100 k-points, spin-polarised, 5 steps): 36 to 48 s each on 16 vCPUs (Intel Xeon).", "r²SCAN+rVV10 single point with band energies, 2 runs (13 atoms, 240 k-points, spin-polarised): 48 s (bands at 21 k-points) and 93 s (bands at 194 k-points) on 16 vCPUs (Intel Xeon).", "Together these used 6.2 vCPU-hours."]}}